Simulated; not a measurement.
{"title": "The residual resistivity of W (bcc) with Al on sites of W, 6.0 for each 100 of all its sites", "composition, at.%": {"W": 94.0, "Al": 6.0}, "the perfect crystal": "W (bcc), Im-3m (229)", "series": ["The residual resistivity of W (bcc) with Al on sites of W", "The residual resistivity of W (bcc) with defects, about 6 for each 100 of all the crystal's sites", "The residual resistivity of metals with Al on sites of the host, about 6 for each 100 of all the crystal's sites"], "method": "The Kubo–Greenwood formula, summed by our own script on the levels and velocities of plane-wave PAW DFT in VASP 6.6.1, in r²SCAN, PBEsol and LDA, all on structures that PBEsol relaxed at 400 eV on 2×2×2 k-points. Each method has one self-consistent run on each cell, on 8 other inequivalent k-points, at 400 eV, with a Gaussian smearing of 0.1 eV and the PBE PAW datasets Al and W. The runs have no spin, and no moments were tried. A periodic cell conducts perfectly by itself, so each one's conductivity, as a mean over directions, was summed with an added scattering rate η of 0.1 to 0.5 eV (a Lorentzian's half width), and fitted to 1/(ρ + aη) + cη. The result is the cells' mean ρ, and the extrapolation is our own. The atoms are at rest, so it leaves out phonons, as well as grain boundaries, surfaces, spin–orbit coupling and localisation beyond the cell.", "structures found by": "Three supercells of different shapes each had 200 W sites. In each, 12 random W atoms were replaced by Al. Each cell was shaken and relaxed on the learned potential PET-MAD, and PBEsol then relaxed its atoms and its cell. The disorder is frozen in, and wasn't annealed. We didn't calculate whether the crystal would hold so much, or would hold it in this form, so a real film may instead have other defects, clusters or a second phase.", "our tests": "We compared about 680 of our results with about 3 defects for each 100 sites, in PBEsol, with the dilute limit by another method and program, which they needn't match exactly. In hosts with ample carriers, about 530 defects with no spin gave a median of 0.99 times that limit, with four fifths between 0.78 and 1.22 times, and all between 0.3 and 2.5. Another 70 weak scatterers, whose limit is under 5 µΩ·cm, gave 0.8 to 2.3 times, and 34 that were run with spin 0.2 to 1.9. In semimetals and other hosts with few carriers, 46 gave 0.1 to 3.3 times. That leaves out the cases that we call unresolved and ten whose guests lay in another place, and no larger amount was compared. The functionals share these errors, so their spread is no bound on them.", "lab check": "This method narrowly passed its lab check on crystals. r²SCAN (or PBEsol, for three with moments) was off by a factor of 1.32 on average, where our limit for passing is 1.35, against the measured residual resistivities of 21 crystals with 2 to 26% of vacancies or solutes. It gave 0.6 to 1.3 times the measured value, but 3.5 times for one nitride whose perfect crystal is unstable. It put in the right order all ten pairs that differ only in amount, and whose measured values differ by over 20%. None had interstitials or exchanged atoms, and none was of NiAl, TiN, Ru, Mo, Rh or Ir.", "doubts": ["Spin–orbit coupling, which these values lack, raised the resistivity of a lone defect of their sort by 46% in our other runs."], "results": {"r²SCAN": {"the residual resistivity, in µΩ·cm": 60.7, "the same from each cell alone, µΩ·cm": [61.5, 61.3, 59.5], "the same from η of 0.2 to 0.6 eV, µΩ·cm": 66.2, "the same for the perfect crystal, which should give zero, µΩ·cm": 0.1, "states at the Fermi level, per eV and atom": 0.39, "the perfect crystal's states there": 0.4}, "PBEsol": {"the residual resistivity, in µΩ·cm": 54.1, "the same from each cell alone, µΩ·cm": [53.6, 53.2, 55.5], "the same from η of 0.2 to 0.6 eV, µΩ·cm": 58.6, "the same for the perfect crystal, which should give zero, µΩ·cm": 0.1, "states at the Fermi level, per eV and atom": 0.42, "the perfect crystal's states there": 0.44}, "LDA": {"the residual resistivity, in µΩ·cm": 51.9, "the same from each cell alone, µΩ·cm": [52.1, 48.9, 54.9], "the same from η of 0.2 to 0.6 eV, µΩ·cm": 55.9, "the same for the perfect crystal, which should give zero, µΩ·cm": 0.1, "states at the Fermi level, per eV and atom": 0.43, "the perfect crystal's states there": 0.45}}, "the methods' range, as % of their mean": 16, "the resistivity over the number of defects for each 100 of all the sites, µΩ·cm": {"r²SCAN": 10, "PBEsol": 9.0, "LDA": 8.7}, "each element's rough share of the states at the Fermi level within the atoms' spheres, in r²SCAN, %": {"W": 100, "Al": 0}, "the relaxed cells, in PBEsol": {"density, g/cm³": 18.7, "the perfect crystal's density, g/cm³": 19.7, "swelling over the perfect crystal with as many sites, % by volume (unsure by 0.5 points or more)": -0.5, "the largest principal strain of any cell against the perfect crystal, at equal volumes, % (unsure by up to 2 points)": 0.1, "rms move of the atoms from their sites, Å": 0.03, "shortest and typical distance from an atom of the first element to the nearest of the second, Å": {"Al–Al": [2.72, 3.23], "Al–W": [2.69, 2.72], "W–W": [2.65, 2.69]}}, "the first cell": {"vectors, Å": [[-3.139, -6.279, -12.557], [3.139, -12.555, 6.278], [-14.121, -1.569, 4.707]], "atoms, Å": [["Al", -4.7, -17.27, -4.72], ["Al", -7.84, -17.27, 1.58], ["Al", -1.56, -14.12, -1.57], ["Al", 0.02, -12.53, 0.02], ["Al", -9.41, -9.42, 0.0], ["Al", -9.42, -6.27, 0.0], ["Al", -9.42, -12.55, 6.28], ["Al", -1.56, -4.7, -1.57], ["Al", -0.01, -9.41, 3.14], ["Al", -4.71, -7.85, 4.7], ["Al", -1.56, -4.71, 1.56], ["Al", -10.99, -4.72, 4.7], ["W", -9.42, -18.83, -3.15], ["W", -7.81, -17.27, -4.7], ["W", -6.28, -15.7, -6.28], ["W", -6.3, -18.85, -3.12], ["W", -3.13, -15.69, -6.33], ["W", -1.56, -14.11, -7.82], ["W", -1.6, -17.28, -4.71], ["W", -14.12, -14.13, -4.72], ["W", -12.56, -12.59, -6.28], ["W", -14.12, -17.27, -1.57], ["W", -12.55, -15.69, -3.14], ["W", -10.99, -14.12, -4.71], ["W", -9.43, -12.54, -6.27], ["W", -7.86, -11.02, -7.85], ["W", -6.29, -9.41, -9.41], ["W", -4.71, -7.89, -10.99], ["W", -12.57, -18.83, -0.01], ["W", -10.99, -17.28, -1.57], ["W", -9.42, -15.7, -3.14], ["W", -7.85, -14.13, -4.75], ["W", -6.27, -12.54, -6.26], ["W", -4.71, -10.98, -7.88], ["W", -3.12, -9.41, -9.4], ["W", -7.85, -17.26, -1.54], ["W", -6.29, -15.69, -3.13], ["W", -4.71, -14.17, -4.7], ["W", -3.14, -12.56, -6.28], ["W", -1.57, -10.99, -7.85], ["W", -4.71, -17.27, -1.61], ["W", -3.13, -15.69, -3.14], ["W", -1.57, -14.13, -4.67], ["W", 0.02, -15.71, -3.16], ["W", -15.7, -9.4, -6.27], ["W", -14.12, -7.88, -7.85], ["W", -14.12, -10.99, -4.75], ["W", -12.54, -9.42, -6.26], ["W", -10.98, -7.85, -7.86], ["W", -14.12, -14.13, -1.58], ["W", -12.55, -12.55, -3.14], ["W", -10.98, -10.98, -4.71], ["W", -9.41, -9.42, -6.27], ["W", -7.85, -7.86, -7.85], ["W", -6.26, -6.29, -9.4], ["W", -12.55, -15.7, -0.01], ["W", -10.98, -14.14, -1.57], ["W", -9.41, -12.57, -3.14], ["W", -7.85, -10.98, -4.71], ["W", -6.28, -9.41, -6.28], ["W", -4.71, -7.83, -7.85], ["W", -3.14, -6.28, -9.43], ["W", -10.95, -17.26, 1.57], ["W", -9.43, -15.67, -0.02], ["W", -7.83, -14.13, -1.58], ["W", -6.28, -12.56, -3.14], ["W", -4.71, -11.0, -4.72], ["W", -3.14, -9.42, -6.27], ["W", -1.57, -7.85, -7.84], ["W", -6.27, -15.68, -0.01], ["W", -4.67, -14.13, -1.57], ["W", -3.15, -12.54, -3.15], ["W", -1.57, -10.99, -4.72], ["W", -3.14, -15.71, 0.01], ["W", 0.02, -12.53, -3.13], ["W", 0.02, -15.68, 0.02], ["W", -14.13, -7.85, -4.7], ["W", -12.57, -6.29, -6.29], ["W", -14.13, -10.99, -1.58], ["W", -12.56, -9.41, -3.13], ["W", -10.99, -7.82, -4.72], ["W", -9.4, -6.29, -6.28], ["W", -12.56, -12.56, 0.0], ["W", -11.0, -11.01, -1.59], ["W", -9.42, -9.43, -3.1], ["W", -7.85, -7.84, -4.72], ["W", -6.27, -6.28, -6.27], ["W", -4.71, -4.67, -7.84], ["W", -12.57, -15.71, 3.12], ["W", -10.98, -14.12, 1.56], ["W", -9.42, -12.52, 0.01], ["W", -7.83, -11.01, -1.58], ["W", -6.27, -9.41, -3.14], ["W", -4.71, -7.85, -4.71], ["W", -3.14, -6.28, -6.29], ["W", -9.43, -15.68, 3.15], ["W", -7.85, -14.16, 1.56], ["W", -6.27, -12.56, 0.0], ["W", -4.71, -10.99, -1.57], ["W", -3.13, -9.41, -3.13], ["W", -1.56, -7.85, -4.71], ["W", -6.26, -15.68, 3.15], ["W", -4.71, -14.12, 1.57], ["W", -3.13, -12.53, 0.02], ["W", -1.59, -10.98, -1.59], ["W", 0.0, -9.41, -3.13], ["W", -1.59, -14.14, 1.55], ["W", 1.58, -14.14, 1.58], ["W", -15.69, -6.28, -3.13], ["W", -14.13, -7.84, -1.57], ["W", -12.57, -6.29, -3.13], ["W", -12.52, -9.42, 0.0], ["W", -11.01, -7.85, -1.6], ["W", -9.4, -6.29, -3.08], ["W", -7.87, -4.7, -4.72], ["W", -12.54, -12.53, 3.13], ["W", -10.99, -11.01, 1.58], ["W", -7.81, -7.84, -1.6], ["W", -6.28, -6.27, -3.14], ["W", -4.71, -4.71, -4.71], ["W", -11.03, -14.13, 4.7], ["W", -9.41, -12.55, 3.17], ["W", -7.83, -11.01, 1.58], ["W", -6.31, -9.42, 0.0], ["W", -4.69, -7.85, -1.55], ["W", -3.16, -6.29, -3.16], ["W", -1.56, -4.71, -4.68], ["W", -9.41, -15.66, 6.27], ["W", -7.83, -14.13, 4.69], ["W", -6.27, -12.55, 3.14], ["W", -4.71, -10.98, 1.56], ["W", -3.15, -9.41, 0.0], ["W", -1.56, -7.81, -1.57], ["W", -4.7, -14.11, 4.71], ["W", -3.14, -12.56, 3.14], ["W", -1.59, -10.98, 1.57], ["W", -0.01, -9.46, 0.04], ["W", -1.57, -14.13, 4.7], ["W", 0.0, -12.51, 3.1], ["W", -12.49, -12.54, 6.28], ["W", -14.12, -4.71, -1.57], ["W", -14.12, -7.86, 1.55], ["W", -12.52, -6.26, 0.0], ["W", -11.0, -4.7, -1.61], ["W", -12.55, -9.41, 3.14], ["W", -11.01, -7.85, 1.6], ["W", -7.82, -4.69, -1.58], ["W", -6.27, -3.14, -3.13], ["W", -10.99, -10.96, 4.69], ["W", -9.42, -9.42, 3.09], ["W", -7.81, -7.85, 1.6], ["W", -6.32, -6.27, -0.01], ["W", -4.67, -4.71, -1.57], ["W", -3.15, -3.11, -3.15], ["W", -11.0, -14.14, 7.86], ["W", -7.83, -10.97, 4.7], ["W", -6.29, -9.43, 3.12], ["W", -4.7, -7.85, 1.6], ["W", -3.18, -6.3, 0.0], ["W", -7.83, -14.13, 7.86], ["W", -6.31, -12.57, 6.27], ["W", -4.71, -10.95, 4.71], ["W", -3.1, -9.43, 3.12], ["W", -1.58, -7.79, 1.56], ["W", 0.03, -6.32, -0.01], ["W", -3.15, -12.57, 6.27], ["W", -1.58, -11.0, 4.76], ["W", 0.02, -12.57, 6.25], ["W", 1.58, -11.01, 4.72], ["W", -14.11, -4.7, 1.54], ["W", -12.6, -6.29, 3.12], ["W", -10.99, -4.7, 1.6], ["W", -9.42, -3.17, 0.0], ["W", -12.54, -9.4, 6.26], ["W", -10.96, -7.81, 4.71], ["W", -9.41, -6.28, 3.08], ["W", -7.82, -4.69, 1.58], ["W", -6.28, -3.14, 0.0], ["W", -11.03, -10.97, 7.86], ["W", -9.42, -9.45, 6.26], ["W", -7.81, -7.85, 4.72], ["W", -6.29, -6.27, 3.13], ["W", -4.66, -4.7, 1.57], ["W", -3.16, -3.11, 0.0], ["W", -1.57, -1.61, -1.57], ["W", -9.41, -12.55, 9.39], ["W", -7.83, -10.97, 7.86], ["W", -6.3, -9.43, 6.29], ["W", -3.14, -6.27, 3.14], ["W", 0.06, -3.11, 0.0], ["W", -1.62, -7.84, 4.72], ["W", 0.02, -6.33, 3.15], ["W", -12.57, -3.12, 3.12], ["W", -12.61, -6.28, 6.29], ["W", -9.4, -3.12, 3.13], ["W", -7.85, -1.57, 1.57], ["W", -7.88, -4.71, 4.71], ["W", -6.27, -3.14, 3.14], ["W", -4.71, -1.54, 1.57], ["W", -14.12, -20.39, -1.57]]}, "run_times": ["relaxations with the learned potential PET-MAD, and not DFT, 4 runs (200 atoms): 20 to 24 s each on 4 vCPUs (AMD EPYC).", "PBEsol relaxation, in VASP, 4 runs (200 atoms): 775 to 2,005 s each on 32 vCPUs (AMD EPYC).", "r²SCAN single point with optical matrix elements, in VASP, 6 runs (200 atoms): 2,029 to 3,945 s each on 32 vCPUs (AMD EPYC, Intel Xeon).", "PBEsol single point with optical matrix elements, in VASP, 6 runs (200 atoms): 1,440 to 1,648 s each on 32 vCPUs (AMD EPYC, Intel Xeon).", "LDA single point with optical matrix elements, in VASP, 6 runs (200 atoms): 1,051 to 2,399 s each on 32 vCPUs (AMD EPYC, Intel Xeon)."]}